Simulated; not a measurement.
{"material": "amorphous SiO₂/largely crystalline HfO₂ with an oxide layer of 75% Pr and 25% Zr", "family": "dipole layers between amorphous silica and largely crystalline hafnia", "design": {"dopant": "Zr", "codopant": "Pr", "share": 75}, "added_cations_1e14_per_cm2": {"Pr": 5.44, "Zr": 1.81}, "method": "Learned potentials made this structure. NEP89 quenched the two films, and PET-MAD relaxed them, and then, with every mass set to 25 u, melted the middle of the stack at 5000 K, held it at 3200 K for 4.5 ps, cooled it to 1400 K in 9 ps and then to 100 K, and relaxed it. r²SCAN in our DFT code at 500 eV (PAW, Γ point, dipole correction) then relaxed it for up to 12 steps, towards 0.12 eV/Å. Atoms tagged 0 stayed where the potentials put them, and those tagged 2 moved as one body. The undoped stacks' and crystalline oxides' values were calculated beforehand in our DFT code, with the same PAW files. A threshold shift is the vacuum step of a blank, which is the same stack with a layer of HfO₂, less this stack's. The learned potential is poor for open 4f shells, so it melted La in place of Pr, and only the DFT relaxation tells the two apart. There Pr is trivalent, with its 4f electrons held in the core, so their levels are left out of the gap.", "check_against_measurements": "This method missed its check: for six elements, differences between mean shifts were 0.32 V off, where 0.25 was allowed and predicting no change gives 0.44. That supports a large change's direction, and not its size. The other quantities are unchecked. No measured shift was compared for Pr. No measured shift was compared for Zr.", "limits": "There is no silicon channel, gate metal or fixed charge, and the layer was put at the interface by hand. The potentials have no explicit long-range electrostatics. PET-MAD's energies favour large dipoles more than r²SCAN's do, so it probably exaggerates differences between layers. The slab's free faces can set its gap. The melt's height is fixed by an assumed volume for each oxide, which the added thickness mostly repeats.", "note": "This is one small glass. Its step scatters from glass to glass by 0.6 to 1.2 V, depending on the layer, so only the mean of many is a prediction. A state's shares are as our DFT code divides it among the atoms, and another division would give other shares.", "caution": "Some of these results are doubtful; see the notes after them.", "zero_of_the_shifts": "The blank only adds HfO₂ to HfO₂, which should shift nothing, yet its vacuum step lies 0.26 ± 0.05 V from that of the stack with no layer, for an unknown cause. So the zero of these shifts is unsure by about that much, and those from the blank were mostly more negative than the measured ones.", "threshold_shift_of_all_cells_V": {"mean": -0.411, "standard_error": 0.062, "cells": 128, "mean_from_the_stack_with_no_layer": -0.146}, "r2SCAN": {"vacuum_step_hafnia_less_silica_eV": -1.919, "slab_gap_eV": 3.571, "highest_filled_state_shares": {"O": 0.95, "Si": 0.02, "Hf": 0.0, "Zr": 0.0, "Pr": 0.02}, "lowest_empty_state_shares": {"O": 0.44, "Si": 0.0, "Hf": 0.42, "Zr": 0.01, "Pr": 0.13}, "threshold_shift_V": 0.297, "largest_force_left_eV_per_angstrom": 0.05, "dopants": {"Pr": {"effective_coordination_number": 5.05, "oxygen_bond_angstrom": 2.395, "share_of_its_oxygens_on_Si": 0.43, "share_of_its_oxygens_on_Hf": 0.39}, "Zr": {"effective_coordination_number": 4.97, "oxygen_bond_angstrom": 2.073, "share_of_its_oxygens_on_Si": 0.33, "share_of_its_oxygens_on_Hf": 0.44}}, "Si_O_Si_bridges": 43, "oxygens_on_one_Si": 10, "O_O_bonds": 0}, "structure_from_the_learned_potentials": {"cell_angstrom": [10.5, 10.5, 29.0], "elements": "O Si O Si O O O Si Si Si Si O O O O O O O Si O O O O O O O O Si Si O O O Si Si Si Si O O O O O Si O Si Si O O Si O O O Si Si Si O O Si O O O O O O O O O O Si Si O O Si O O O O Hf O Hf O Hf O O O O O O O Hf O O O O Hf O Hf Hf Hf Hf Hf O O O O O O O O Hf Hf O O O O O O O O Hf Hf O O Hf O Hf O O Hf O Hf O Hf O O Hf O Hf O Hf Hf O Hf O O O Zr O O Pr O O O Pr O O Pr O Pr O O O Zr O Pr Pr", "tags": "111000110111011110001100110111010010110011110001111000000001000001000001122112111111121221121221221122221211112111222112122222222112112122121122111111111111111111111", "positions_angstrom": [[9.155, 10.318, 14.705], [2.09, 10.044, 12.087], [6.647, 2.437, 9.984], [8.991, 2.382, 6.271], [5.299, 9.043, 7.17], [9.316, 6.219, 5.185], [1.121, 0.204, 13.315], [8.863, 9.936, 10.604], [4.609, 7.704, 7.753], [1.181, 7.231, 12.96], [2.446, 3.303, 11.108], [1.059, 2.794, 11.768], [9.418, 9.768, 7.532], [9.662, 1.974, 13.435], [6.894, 5.581, 9.494], [1.925, 8.43, 12.117], [4.32, 5.175, 9.48], [3.86, 3.095, 8.058], [1.38, 1.75, 6.63], [6.755, 5.609, 5.177], [0.369, 6.272, 11.908], [4.913, 7.64, 9.36], [10.026, 8.776, 5.184], [5.055, 3.831, 5.918], [5.558, 6.421, 11.531], [8.759, 0.836, 9.772], [8.08, 2.36, 7.625], [6.622, 6.309, 12.808], [10.447, 3.272, 12.859], [8.126, 6.416, 12.169], [10.437, 7.407, 7.383], [7.425, 9.271, 10.831], [5.292, 5.45, 5.851], [2.692, 6.386, 6.202], [2.657, 0.912, 9.386], [8.342, 5.941, 8.811], [6.144, 7.591, 13.686], [9.446, 5.56, 9.903], [0.071, 2.704, 6.543], [8.96, 0.892, 5.566], [2.047, 4.177, 9.763], [9.956, 0.37, 13.418], [9.302, 4.137, 12.102], [5.478, 6.184, 9.927], [9.948, 10.167, 6.034], [8.339, 5.241, 7.37], [8.464, 3.611, 5.352], [7.523, 1.555, 8.972], [1.898, 10.458, 10.488], [0.624, 4.104, 14.039], [3.51, 3.833, 12.158], [4.161, 2.634, 6.536], [5.199, 0.071, 7.685], [8.218, 5.172, 5.751], [0.951, 0.298, 6.032], [2.693, 2.35, 5.864], [10.4, 7.28, 5.752], [2.547, 5.174, 7.295], [3.906, 0.121, 8.663], [9.965, 8.929, 9.859], [8.208, 7.57, 8.651], [5.4, 6.366, 7.218], [3.919, 6.022, 5.168], [6.625, 0.3, 8.393], [1.715, 1.569, 8.193], [3.267, 2.032, 10.41], [4.995, 1.237, 6.559], [9.597, 8.398, 8.382], [3.162, 4.442, 8.623], [3.12, 7.67, 7.096], [1.366, 6.71, 5.35], [9.434, 5.65, 11.542], [5.044, 2.55, 14.672], [1.924, 9.752, 23.828], [1.926, 6.255, 23.832], [0.275, 4.419, 18.19], [4.148, 4.526, 19.656], [1.923, 2.752, 23.829], [6.808, 9.757, 18.662], [0.24, 6.286, 20.136], [4.08, 1.014, 19.665], [2.987, 6.26, 19.978], [5.489, 2.703, 20.125], [5.435, 8.116, 18.099], [8.0, 0.827, 18.092], [4.33, 4.505, 21.819], [4.92, 9.94, 15.436], [9.579, 4.51, 21.818], [3.075, 8.003, 23.404], [5.482, 9.734, 20.189], [0.225, 8.065, 18.206], [9.583, 8.002, 21.819], [2.792, 7.937, 18.051], [3.072, 1.003, 23.401], [6.85, 1.005, 22.015], [1.549, 6.257, 18.415], [0.489, 9.753, 22.299], [5.74, 6.254, 22.303], [4.052, 7.998, 19.698], [9.374, 8.01, 19.675], [9.576, 1.009, 21.816], [1.604, 4.505, 22.014], [9.616, 9.757, 23.767], [9.614, 2.757, 23.768], [7.994, 8.167, 18.033], [9.617, 6.254, 23.774], [8.225, 9.73, 20.066], [4.006, 5.259, 15.551], [1.587, 9.808, 18.312], [9.581, 4.455, 19.749], [6.854, 4.506, 22.013], [2.816, 4.638, 18.088], [2.991, 2.764, 19.751], [5.705, 4.476, 18.226], [4.326, 1.004, 21.818], [7.177, 6.254, 23.832], [4.367, 9.755, 23.776], [8.306, 6.029, 19.365], [6.702, 2.577, 18.363], [8.321, 1.005, 23.4], [2.974, 9.77, 19.866], [4.367, 6.252, 23.772], [8.326, 8.004, 23.403], [1.609, 8.004, 22.013], [3.072, 4.502, 23.403], [7.173, 2.756, 23.83], [6.857, 8.003, 22.014], [5.736, 2.756, 22.302], [7.175, 9.753, 23.829], [9.46, 1.007, 19.649], [0.326, 1.051, 18.186], [5.737, 9.753, 22.304], [0.24, 2.708, 20.187], [0.225, 9.765, 20.09], [0.487, 2.755, 22.299], [6.445, 6.204, 16.292], [8.324, 4.505, 23.402], [1.601, 1.004, 22.012], [1.644, 2.776, 18.158], [0.489, 6.255, 22.303], [5.516, 6.335, 20.064], [6.65, 6.421, 18.27], [4.332, 8.01, 21.822], [4.363, 2.754, 23.771], [1.523, 9.715, 16.266], [1.997, 4.917, 15.241], [6.374, 0.766, 12.876], [0.048, 7.855, 13.903], [5.573, 2.784, 11.981], [2.859, 0.963, 17.932], [2.021, 2.914, 16.169], [9.528, 10.213, 12.036], [2.955, 0.859, 15.242], [5.51, 0.913, 18.178], [1.149, 6.267, 16.386], [10.072, 8.414, 15.892], [2.305, 6.454, 13.829], [5.573, 9.303, 11.966], [3.54, 10.477, 12.646], [6.404, 4.856, 13.537], [8.279, 2.917, 19.531], [5.744, 4.304, 15.434], [7.02, 2.996, 16.423], [6.769, 0.875, 15.054], [4.566, 7.673, 15.682]]}, "structure_after_r2SCAN": {"cell_angstrom": [10.5, 10.5, 29.0], "elements": "O Si O Si O O O Si Si Si Si O O O O O O O Si O O O O O O O O Si Si O O O Si Si Si Si O O O O O Si O Si Si O O Si O O O Si Si Si O O Si O O O O O O O O O O Si Si O O Si O O O O Hf O Hf O Hf O O O O O O O Hf O O O O Hf O Hf Hf Hf Hf Hf O O O O O O O O Hf Hf O O O O O O O O Hf Hf O O Hf O Hf O O Hf O Hf O Hf O O Hf O Hf O Hf Hf O Hf O O O Zr O O Pr O O O Pr O O Pr O Pr O O O Zr O Pr Pr", "tags": "111000110111011110001100110111010010110011110001111000000001000001000001122112111111121221121221221122221211112111222112122222222112112122121122111111111111111111111", "positions_angstrom": [[9.53, 10.162, 14.652], [2.23, 10.001, 11.896], [6.686, 2.489, 9.909], [8.991, 2.382, 6.271], [5.299, 9.043, 7.17], [9.316, 6.219, 5.185], [1.324, 0.104, 13.179], [8.896, 9.918, 10.582], [4.609, 7.704, 7.753], [1.463, 7.101, 12.561], [2.485, 3.248, 11.136], [1.099, 2.642, 11.696], [9.418, 9.768, 7.532], [9.823, 1.906, 13.464], [6.903, 5.56, 9.468], [2.122, 8.398, 11.804], [4.331, 5.153, 9.496], [3.86, 3.095, 8.058], [1.38, 1.75, 6.63], [6.755, 5.609, 5.177], [0.623, 6.155, 11.531], [4.906, 7.626, 9.356], [10.026, 8.776, 5.184], [5.055, 3.831, 5.918], [5.669, 6.399, 11.489], [8.765, 0.822, 9.765], [8.08, 2.36, 7.625], [6.906, 6.221, 12.586], [10.578, 3.212, 12.83], [8.376, 6.412, 11.926], [10.437, 7.407, 7.383], [7.502, 9.185, 10.794], [5.292, 5.45, 5.851], [2.692, 6.386, 6.202], [2.7, 0.964, 9.35], [8.342, 5.941, 8.811], [6.526, 7.453, 13.553], [9.514, 5.412, 9.746], [0.071, 2.704, 6.543], [8.96, 0.892, 5.566], [2.097, 4.162, 9.817], [10.191, 0.316, 13.331], [9.473, 4.106, 12.063], [5.495, 6.18, 9.892], [9.948, 10.167, 6.034], [8.339, 5.241, 7.37], [8.464, 3.611, 5.352], [7.544, 1.543, 8.951], [1.881, 10.529, 10.396], [0.858, 4.063, 13.926], [3.426, 3.692, 12.37], [4.161, 2.634, 6.536], [5.199, 0.071, 7.685], [8.218, 5.172, 5.751], [0.951, 0.298, 6.032], [2.693, 2.35, 5.864], [10.4, 7.28, 5.752], [2.547, 5.174, 7.295], [3.906, 0.121, 8.663], [10.013, 8.919, 9.844], [8.208, 7.57, 8.651], [5.4, 6.366, 7.218], [3.919, 6.022, 5.168], [6.625, 0.3, 8.393], [1.715, 1.569, 8.193], [3.368, 2.053, 10.4], [4.995, 1.237, 6.559], [9.597, 8.398, 8.382], [3.162, 4.442, 8.623], [3.12, 7.67, 7.096], [1.366, 6.71, 5.35], [9.641, 5.556, 11.358], [5.512, 2.474, 14.493], [2.9, 9.609, 23.35], [2.9, 6.111, 23.354], [1.211, 4.307, 17.722], [5.077, 4.366, 19.199], [2.898, 2.608, 23.35], [7.779, 9.62, 18.206], [1.198, 6.135, 19.678], [5.032, 0.867, 19.159], [3.949, 6.125, 19.489], [6.457, 2.523, 19.644], [6.369, 8.006, 17.655], [8.936, 0.712, 17.696], [5.305, 4.361, 21.341], [5.441, 9.774, 14.79], [10.554, 4.366, 21.339], [4.05, 7.859, 22.926], [6.451, 9.614, 19.719], [1.174, 7.898, 17.788], [10.558, 7.858, 21.341], [3.739, 7.812, 17.584], [4.047, 0.859, 22.923], [7.825, 0.861, 21.537], [2.483, 6.082, 17.894], [1.464, 9.609, 21.821], [6.715, 6.11, 21.825], [4.997, 7.861, 19.25], [10.322, 7.833, 19.22], [10.551, 0.865, 21.338], [2.58, 4.361, 21.536], [10.591, 9.613, 23.289], [10.589, 2.613, 23.29], [8.943, 8.028, 17.522], [10.592, 6.11, 23.296], [9.191, 9.557, 19.6], [4.644, 5.234, 15.069], [2.505, 9.675, 17.88], [10.53, 4.33, 19.28], [7.829, 4.362, 21.535], [3.763, 4.456, 17.658], [3.953, 2.596, 19.292], [6.601, 4.334, 17.776], [5.301, 0.86, 21.34], [8.152, 6.11, 23.353], [5.342, 9.612, 23.298], [9.269, 5.901, 18.854], [7.644, 2.425, 17.893], [9.296, 0.861, 22.922], [3.933, 9.633, 19.402], [5.342, 6.108, 23.294], [9.301, 7.86, 22.925], [2.584, 7.86, 21.534], [4.047, 4.358, 22.924], [8.148, 2.612, 23.352], [7.832, 7.859, 21.536], [6.711, 2.612, 21.824], [8.15, 9.609, 23.351], [10.41, 0.887, 19.184], [1.242, 0.909, 17.72], [6.712, 9.609, 21.825], [1.203, 2.58, 19.707], [1.19, 9.635, 19.627], [1.462, 2.611, 21.821], [7.164, 6.056, 15.897], [9.299, 4.361, 22.924], [2.576, 0.86, 21.534], [2.561, 2.659, 17.682], [1.464, 6.112, 21.825], [6.488, 6.212, 19.602], [7.57, 6.294, 17.807], [5.306, 7.866, 21.343], [5.338, 2.61, 23.293], [2.313, 9.535, 15.857], [2.666, 4.762, 14.535], [6.629, 0.806, 12.601], [0.368, 7.593, 13.606], [5.679, 2.751, 11.887], [3.768, 0.826, 17.449], [2.743, 2.822, 15.701], [9.595, 10.216, 12.0], [3.53, 0.761, 14.78], [6.45, 0.738, 17.631], [2.118, 6.132, 15.912], [10.798, 8.363, 15.598], [2.7, 6.309, 13.217], [5.75, 9.239, 12.118], [3.695, 10.466, 12.405], [6.77, 4.704, 13.2], [9.24, 2.815, 19.027], [6.341, 4.213, 15.171], [7.756, 2.84, 15.959], [7.257, 0.812, 14.742], [5.154, 7.556, 15.518]]}, "notes_on_the_results": {"known_limit": "Where our DFT code holds a lanthanide's 4f shell in the core, it uses pslibrary's PAW files with an added f projector. That projector was set by agreement with VASP, so a repeat in VASP isn't wholly independent. "}, "run_times": ["melt and quench of 2 cells with the learned potential PET-MAD, 64 runs (165 atoms): 2,134 to 5,197 s each on 4 vCPUs (AMD EPYC, Intel Xeon).", "r²SCAN relaxation in our DFT code, 128 runs (165 atoms): 143 to 984 s each on 16 vCPUs (AMD EPYC, Intel Xeon).", "HSE06 single point in our DFT code, 4 runs (165 atoms): 661 to 1,002 s each on 16 vCPUs (AMD EPYC, Intel Xeon)."]}